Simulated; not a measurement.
{"formula": "Ti5TaIr6", "space_group": "Immm", "property": "relaxed structure and formation energy", "method": {"name": "r²SCAN", "program": "dft", "known_error": "On alloys and other crystals with few anions or none in our tests, it missed measured formation enthalpies by 0.05 eV per atom and volumes by 1.5% on average. Its competing phases and elements may have used any of our builds. Put on one zero, their energies agreed within 0.13 meV per atom in nine of ten, but about one magnetic run in fifty ended in another state."}, "notes": ["A learned potential took the relaxation's first steps, and DFT finished it. No distortion of lower symmetry was looked for, except any that an order of spins or orbitals brings, so the crystal may be unstable against one.", "The values with spin–orbit coupling rest on a further run, with no atom moved. All the others leave it out.", "The hull is built from a list of measured and predicted phases of these elements, in the same method. Most of those were relaxed by a learned potential and then loosely by DFT, which in a few left the potential's cell as it was.", "In our tests the cohesive energies of 22 transition metals missed by 0.4 eV per atom on average, and a compound carries its elements' errors in proportion.", "The states at the Fermi level are averaged over about 0.1 eV.", "A label such as Ti1 counts that element's sites, in the structure's order.", "The formation energy is relative to ω-Ti (lower in r²SCAN than its usual form), bcc Ta and fcc Ir.", "Our list of phases has no other structure of this formula, so none was compared."], "values": {"formation_energy_eV_per_atom": -0.923, "energy_above_hull_meV_per_atom": 0, "cohesive_energy_eV_per_atom": 7.1, "band_gap_eV": 0.0, "states_at_fermi_level_per_eV_per_atom": 0.57, "unenhanced_sommerfeld_coefficient_mJ_per_K2_per_mol_of_atoms": 1.35, "density_g_per_cm3": 14.54, "volume_Å3_per_atom": 14.98, "magnetic_order": "none", "formation_energy_with_spin_orbit_eV_per_atom": -0.917, "band_gap_with_spin_orbit_eV": 0.0, "states_at_fermi_level_with_spin_orbit_per_eV_per_atom": 0.58, "dimensions_of_bonding": 3, "is_polar": false, "nearest_neighbours_Å": {"Ti–Ir": 2.59, "Ti–Ta": 2.76}, "neighbours": {"Ti1": "8 Ir (4 at 2.59 and 4 at 2.61 Å), 4 Ti at 3.08 Å and 2 Ta at 3.50 Å", "Ti2": "8 Ir (2 at 2.68, 2 at 2.78 and 4 at 2.84 Å), 2 Ta at 2.76 Å and 2 Ti at 2.94 Å [cuboctahedron]", "Ti3": "8 Ir (2 at 2.62, 4 at 2.65 and 2 at 2.72 Å) and 4 Ti (2 at 2.94 and 2 at 3.08 Å)", "Ta": "6 Ti (4 at 2.76 and 2 at 3.50 Å) and 8 Ir (4 at 2.79 and 4 at 2.89 Å)", "Ir1": "6 Ti (2 at 2.59, 2 at 2.68 and 2 at 2.72 Å), 2 Ta at 2.89 Å and 5 Ir (4 at 2.93 and 1 at 3.03 Å)", "Ir2": "7 Ti at 2.61 to 2.84 Å, 1 Ta at 2.79 Å and 4 Ir (2 at 2.92 and 2 at 2.93 Å)"}, "lowest_mixture_of_other_formulas": [{"formula": "TiIr", "space_group": "Cmmm", "share_of_atoms": 0.833, "formation_energy_eV_per_atom": -0.957, "structure_is_from": "OQMD"}, {"formula": "TaIr", "space_group": "Cmcm", "share_of_atoms": 0.167, "formation_energy_eV_per_atom": -0.652, "structure_is_by_analogy": true}], "energy_above_that_mixture_meV_per_atom": -17}, "structure": {"cell": {"a": 4.191, "b": 7.008, "c": 12.238}, "sites": [["Ti", "2a", 0, 0, 0], ["Ti", "4i", 0, 0, 0.3533], ["Ti", "4j", 0.5, 0, 0.1843], ["Ta", "2d", 0.5, 0, 0.5], ["Ir", "4h", 0, 0.2835, 0.5], ["Ir", "8l", 0, 0.2293, 0.1676]], "relaxed_in": "r²SCAN", "before_relaxation": {"source": "a calculated one from the Alexandria database", "space_group": "Immm", "cell": {"a": 4.21, "b": 7.065, "c": 12.285}, "sites": [["Ti", "2a", 0, 0, 0], ["Ti", "4i", 0, 0, 0.3524], ["Ti", "4j", 0.5, 0, 0.1843], ["Ta", "2d", 0.5, 0, 0.5], ["Ir", "4h", 0, 0.2824, 0.5], ["Ir", "8l", 0, 0.2303, 0.1677]]}}, "notes_on_the_results": {"notes": ["The TaIr in the mixture lies 11 meV per atom below a measured form, which is in space group Pmma (COD 1523600).", "The relaxed crystal is itself among the listed phases, one from Alexandria.", "No lower state came from starting with parallel or opposed spins."]}, "run_times": {"relaxation_and_ground_state": ["The learned potential PET-MAD, first guess at the structure, which DFT may not use (12 atoms): 11 s on 4 vCPUs (AMD EPYC).", "r²SCAN single point, 8 runs (12 atoms): from 8 s (192 k-points, light settings) to 30 s (192 k-points, spin-polarised, light settings) on 4 vCPUs (AMD EPYC), summing to 2.5 min.", "r²SCAN single point, 4 runs (24 atoms, spin-polarised, light settings): from 22 s (96 k-points) to 42 s (144 k-points) on 16 vCPUs (AMD EPYC), summing to 2.0 min.", "r²SCAN relaxation, 2 runs (12 atoms): 14 s (243 k-points, 7 steps) and 18 s (480 k-points, 5 steps) on 16 vCPUs (AMD EPYC).", "r²SCAN single point with band energies (12 atoms, 240 k-points, bands at 192 k-points): 17 s on 16 vCPUs (AMD EPYC).", "r²SCAN single point with density of states (12 atoms, 135 k-points, 1,080-point k-mesh for the density of states): 13 s on 16 vCPUs (AMD EPYC).", "r²SCAN+SOC single point with density of states (12 atoms, 135 k-points, 1,080-point k-mesh for the density of states): 38 s on 16 vCPUs (AMD EPYC).", "Together these used 70 vCPU-minutes."]}}